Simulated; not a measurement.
{"formula": "Ni2VSn", "space_group": "Fm-3m", "property": "magnetic order and moments", "units": {"net spin moment": "μB per formula unit", "spin moment of V": "μB"}, "notes": ["An atom's calculated moment is the spin within a sphere whose radius is about 0.4 of its shortest bond. That isn't what is measured: in an ionic crystal it leaves out part of the ion's spin, a tenth in one test. So no difference from a measured moment is worked out.", "The measured volume is a single paper's, mostly at room temperature, and other papers' can differ from it by 1 or 2%.", "A ground state's magnetic order is among collinear orders.", "A ground state's net spin moment is of the spins alone.", "A ground state's spin moment of V is of the spin within an atomic sphere.", "A hybrid's magnetic order is among a few collinear orders from r²SCAN's search.", "The starting structure is a measured one from the Crystallography Open Database, with 4 atoms in the primitive cell.", "Each ground state has the lowest of a few collinear magnetic orders, which needn't be the real crystal's.", "A method without structure_from relaxed the crystal itself. Its time sums all of its runs on this crystal, with any search of magnetic orders. A method with structure_from starts from that ground state, whose runs its time leaves out, and so does one with relaxed_again_from, which then relaxes the crystal by its own method. Runs on elements and free atoms, which many crystals share, are mostly left out too. Machines differ, so like runs' times can differ severalfold. K-points are counted before symmetry."], "calculated": {"the local density approximation": [{"method": "LDA", "program": "our DFT code", "values": {"magnetic order": "none", "net spin moment": 0.0, "spin moment of V": 0.0}, "volume_above_measured_percent": -6.6, "vCPU_hours": 0.15, "longest_run": "Our DFT code, LDA relaxation (4 atoms, 16×16×16 k-mesh, spin-polarised, 4 steps): 14 s on 4 vCPUs (Intel Xeon)"}], "GGAs": [{"method": "AM05", "program": "VASP 6.6.1", "qualified_as": {"net spin moment": "in its own antiferromagnetic order"}, "values": {"magnetic order": "antiferromagnetic", "net spin moment": 0.0, "spin moment of V": 0.78}, "volume_above_measured_percent": -3.6}, {"method": "BLYP", "program": "our DFT code", "qualified_as": {"net spin moment": "in its own antiferromagnetic order"}, "values": {"magnetic order": "antiferromagnetic", "net spin moment": 0.0, "spin moment of V": 1.22}, "volume_above_measured_percent": 6.4, "vCPU_hours": 0.37, "longest_run": "Our DFT code, BLYP single point with band energies (8 atoms, 2,048 k-points, bands at 229 k-points, spin-polarised): 26 s on 16 vCPUs (Intel Xeon)"}, {"method": "PBE", "program": "VASP 6.6.1", "qualified_as": {"net spin moment": "in its own antiferromagnetic order"}, "values": {"magnetic order": "antiferromagnetic", "net spin moment": 0.0, "spin moment of V": 1.14}, "volume_above_measured_percent": 1.2}, {"method": "PBE", "program": "our DFT code", "qualified_as": {"net spin moment": "in its own antiferromagnetic order"}, "values": {"magnetic order": "antiferromagnetic", "net spin moment": 0.0, "spin moment of V": 1.14}, "volume_above_measured_percent": 1.2, "vCPU_hours": 0.38, "longest_run": "Our DFT code, PBE single point with band energies (8 atoms, 2,048 k-points, bands at 213 k-points, spin-polarised): 26 s on 16 vCPUs (Intel Xeon)"}, {"method": "PBEsol", "program": "our DFT code", "qualified_as": {"net spin moment": "in its own antiferromagnetic order"}, "values": {"magnetic order": "antiferromagnetic", "net spin moment": 0.0, "spin moment of V": 0.84}, "volume_above_measured_percent": -3.6, "vCPU_hours": 0.24, "longest_run": "Our DFT code, PBEsol single point with band energies (8 atoms, 2,048 k-points, bands at 213 k-points, spin-polarised): 19 s on 16 vCPUs (AMD EPYC)"}, {"method": "PBEsol", "program": "VASP 6.6.1", "qualified_as": {"net spin moment": "in its own antiferromagnetic order"}, "values": {"magnetic order": "antiferromagnetic", "net spin moment": 0.0, "spin moment of V": 0.86}, "volume_above_measured_percent": -3.2}, {"method": "revPBE", "program": "our DFT code", "qualified_as": {"net spin moment": "in its own antiferromagnetic order"}, "values": {"magnetic order": "antiferromagnetic", "net spin moment": 0.0, "spin moment of V": 1.29}, "volume_above_measured_percent": 3.3, "vCPU_hours": 0.24, "longest_run": "Our DFT code, revPBE relaxation (4 atoms, 16×16×16 k-mesh, spin-polarised, 5 steps): 22 s on 4 vCPUs (AMD EPYC)"}, {"method": "RPBE", "program": "our DFT code", "qualified_as": {"net spin moment": "in its own antiferromagnetic order"}, "values": {"magnetic order": "antiferromagnetic", "net spin moment": 0.0, "spin moment of V": 1.35}, "volume_above_measured_percent": 4.1, "vCPU_hours": 0.18, "longest_run": "Our DFT code, RPBE single point with band energies (8 atoms, 864 k-points, bands at 229 k-points, spin-polarised): 15 s on 16 vCPUs (Intel Xeon)"}], "GGAs with dispersion forces": [{"method": "BEEF-vdW", "program": "VASP 6.6.1", "qualified_as": {"net spin moment": "in its own antiferromagnetic order"}, "values": {"magnetic order": "antiferromagnetic", "net spin moment": 0.0, "spin moment of V": 1.36}, "volume_above_measured_percent": 2.8}, {"method": "optB86b-vdW", "program": "VASP 6.6.1", "qualified_as": {"net spin moment": "in its own antiferromagnetic order"}, "values": {"magnetic order": "antiferromagnetic", "net spin moment": 0.0, "spin moment of V": 1.0}, "volume_above_measured_percent": -1.4}, {"method": "optB88-vdW", "program": "VASP 6.6.1", "qualified_as": {"net spin moment": "in its own antiferromagnetic order"}, "values": {"magnetic order": "antiferromagnetic", "net spin moment": 0.0, "spin moment of V": 1.09}, "volume_above_measured_percent": 0.5}, {"method": "PBE+D3", "program": "our DFT code", "qualified_as": {"net spin moment": "in its own antiferromagnetic order"}, "values": {"magnetic order": "antiferromagnetic", "net spin moment": 0.0, "spin moment of V": 0.93}, "volume_above_measured_percent": -3.0, "vCPU_hours": 0.27, "longest_run": "Our DFT code, PBE+D3 single point with band energies (8 atoms, 2,048 k-points, bands at 213 k-points, spin-polarised): 27 s on 16 vCPUs (Intel Xeon)"}, {"method": "rev-vdW-DF2", "program": "VASP 6.6.1", "qualified_as": {"net spin moment": "in its own antiferromagnetic order"}, "values": {"magnetic order": "antiferromagnetic", "net spin moment": 0.0, "spin moment of V": 0.98}, "volume_above_measured_percent": -1.0}, {"method": "revPBE+D3", "program": "our DFT code", "qualified_as": {"net spin moment": "in its own antiferromagnetic order"}, "values": {"magnetic order": "antiferromagnetic", "net spin moment": 0.0, "spin moment of V": 0.97}, "volume_above_measured_percent": -4.3, "vCPU_hours": 0.31, "longest_run": "Our DFT code, revPBE+D3 single point (16 atoms, 216 k-points, spin-polarised, light settings): 26 s on 4 vCPUs (AMD EPYC)"}, {"method": "rVV10", "program": "VASP 6.6.1", "qualified_as": {"net spin moment": "in its own antiferromagnetic order"}, "values": {"magnetic order": "antiferromagnetic", "net spin moment": 0.0, "spin moment of V": 0.9}, "volume_above_measured_percent": 2.3}, {"method": "vdW-DF-cx", "program": "VASP 6.6.1", "qualified_as": {"net spin moment": "in its own antiferromagnetic order"}, "values": {"magnetic order": "antiferromagnetic", "net spin moment": 0.0, "spin moment of V": 0.95}, "volume_above_measured_percent": -2.7}, {"method": "vdW-DF2", "program": "VASP 6.6.1", "qualified_as": {"net spin moment": "in its own antiferromagnetic order"}, "values": {"magnetic order": "antiferromagnetic", "net spin moment": 0.0, "spin moment of V": 1.23}, "volume_above_measured_percent": 9.0}, {"method": "vdW-DF3-opt2", "program": "VASP 6.6.1", "qualified_as": {"net spin moment": "in its own antiferromagnetic order"}, "values": {"magnetic order": "antiferromagnetic", "net spin moment": 0.0, "spin moment of V": 0.94}, "volume_above_measured_percent": -1.4}], "meta-GGAs": [{"method": "MS2", "program": "VASP 6.6.1", "qualified_as": {"net spin moment": "in its own antiferromagnetic order"}, "notes": ["In our tests on magnetic metals, MS2's runs in VASP on one structure settled in states up to 0.17 eV per atom apart."], "values": {"magnetic order": "antiferromagnetic", "net spin moment": 0.0, "spin moment of V": 0.91}, "volume_above_measured_percent": -3.1}, {"method": "OFR2", "program": "VASP 6.6.1", "qualified_as": {"net spin moment": "in its own antiferromagnetic order"}, "values": {"magnetic order": "antiferromagnetic", "net spin moment": 0.0, "spin moment of V": 1.2}, "volume_above_measured_percent": -2.1}, {"method": "r²SCAN", "program": "our DFT code", "qualified_as": {"net spin moment": "in its own antiferromagnetic order"}, "notes": ["In our tests r²SCAN made most magnetic metals' net moments too large, a few by over half. A weak moment can be several times too large, and even a large one may not be real."], "values": {"magnetic order": "antiferromagnetic", "net spin moment": 0.0, "spin moment of V": 1.59}, "volume_above_measured_percent": -0.8, "vCPU_hours": 1.6, "longest_run": "Our DFT code, r²SCAN single point with band energies (16 atoms, 1,024 k-points, bands at 282 k-points, spin-polarised): 77 s on 16 vCPUs (AMD EPYC)"}, {"method": "r²SCAN+D3", "program": "our DFT code", "qualified_as": {"net spin moment": "in its own antiferromagnetic order"}, "notes": ["In our tests, without D3, r²SCAN made most magnetic metals' net moments too large, a few by over half. A weak moment can be several times too large, and even a large one may not be real."], "values": {"magnetic order": "antiferromagnetic", "net spin moment": 0.0, "spin moment of V": 1.52}, "volume_above_measured_percent": -2.5, "vCPU_hours": 0.69, "longest_run": "Our DFT code, r²SCAN+D3 relaxation (16 atoms, 200 k-points, spin-polarised, 10 steps): 47 s on 16 vCPUs (Intel Xeon)"}, {"method": "r²SCAN+D4", "program": "our DFT code", "qualified_as": {"net spin moment": "in its own antiferromagnetic order"}, "notes": ["In our tests, without D4, r²SCAN made most magnetic metals' net moments too large, a few by over half. A weak moment can be several times too large, and even a large one may not be real."], "values": {"magnetic order": "antiferromagnetic", "net spin moment": 0.0, "spin moment of V": 1.55}, "volume_above_measured_percent": -1.7, "vCPU_hours": 0.77, "longest_run": "Our DFT code, r²SCAN+D4 single point (16 atoms, 256 k-points, spin-polarised, light settings): 44 s on 16 vCPUs (Intel Xeon)"}, {"method": "r²SCAN+rVV10", "program": "our DFT code", "qualified_as": {"net spin moment": "in its own antiferromagnetic order"}, "notes": ["In our tests, without rVV10, r²SCAN made most magnetic metals' net moments too large, a few by over half. A weak moment can be several times too large, and even a large one may not be real."], "values": {"magnetic order": "antiferromagnetic", "net spin moment": 0.0, "spin moment of V": 1.53}, "volume_above_measured_percent": -1.9, "vCPU_hours": 0.72, "longest_run": "Our DFT code, r²SCAN+rVV10 relaxation (16 atoms, 200 k-points, spin-polarised, 9 steps): 40 s on 16 vCPUs (Intel Xeon)"}], "hybrid functionals": [{"method": "B3LYP", "program": "our DFT code", "qualified_as": {"net spin moment": "in its own antiferromagnetic order"}, "notes": ["In a magnetic alloy or element, B3LYP has several states of the d orbitals, and one of lower symmetry may lie below this one. In our tests in HSE06 one did in four of eight such metals, by 0.04 to 0.21 eV per atom. Opposed spins can themselves lower the symmetry and reach such a state, so the difference between the two orders may be off by as much."], "values": {"magnetic order": "antiferromagnetic", "net spin moment": 0.0, "spin moment of V": 2.02}, "volume_above_measured_percent": 4.4, "vCPU_hours": 52, "longest_run": "Our DFT code, B3LYP relaxation (16 atoms, 128 k-points, spin-polarised, 6 steps): 42 min on 32 vCPUs (AMD EPYC)"}, {"method": "HSE06", "program": "our DFT code", "qualified_as": {"net spin moment": "in its own antiferromagnetic order"}, "notes": ["In a magnetic alloy or element, HSE06 has several states of the d orbitals, and one of lower symmetry may lie below this one. In our tests in HSE06 one did in four of eight such metals, by 0.04 to 0.21 eV per atom. Opposed spins can themselves lower the symmetry and reach such a state, so the difference between the two orders may be off by as much."], "values": {"magnetic order": "antiferromagnetic", "net spin moment": 0.0, "spin moment of V": 2.06}, "volume_above_measured_percent": 0.5, "vCPU_hours": 35, "longest_run": "Our DFT code, HSE06 relaxation (16 atoms, 128 k-points, spin-polarised, 5 steps): 39 min on 32 vCPUs (AMD EPYC)"}, {"method": "HSE06+D3", "program": "our DFT code", "qualified_as": {"net spin moment": "in its own antiferromagnetic order"}, "notes": ["In a magnetic alloy or element, HSE06+D3 has several states of the d orbitals, and one of lower symmetry may lie below this one. In our tests in HSE06 one did in four of eight such metals, by 0.04 to 0.21 eV per atom. Opposed spins can themselves lower the symmetry and reach such a state, so the difference between the two orders may be off by as much."], "values": {"magnetic order": "antiferromagnetic", "net spin moment": 0.0, "spin moment of V": 1.98}, "volume_above_measured_percent": -4.4, "vCPU_hours": 8.0, "longest_run": "Our DFT code, HSE06+D3 relaxation (8 atoms, 216 k-points, spin-polarised, 4 steps): 12 min on 16 vCPUs (AMD EPYC)"}, {"method": "HSEsol", "program": "our DFT code", "qualified_as": {"net spin moment": "in its own antiferromagnetic order"}, "notes": ["In a magnetic alloy or element, HSEsol has several states of the d orbitals, and one of lower symmetry may lie below this one. In our tests in HSE06 one did in four of eight such metals, by 0.04 to 0.21 eV per atom. Opposed spins can themselves lower the symmetry and reach such a state, so the difference between the two orders may be off by as much."], "values": {"magnetic order": "antiferromagnetic", "net spin moment": 0.0, "spin moment of V": 1.95}, "volume_above_measured_percent": -2.8, "vCPU_hours": 32, "longest_run": "Our DFT code, HSEsol relaxation (16 atoms, 128 k-points, spin-polarised, 5 steps): 35 min on 32 vCPUs (AMD EPYC)"}, {"method": "PBE0", "program": "our DFT code", "qualified_as": {"net spin moment": "in its own antiferromagnetic order"}, "notes": ["In a magnetic alloy or element, PBE0 has several states of the d orbitals, and one of lower symmetry may lie below this one. In our tests in HSE06 one did in four of eight such metals, by 0.04 to 0.21 eV per atom. Opposed spins can themselves lower the symmetry and reach such a state, so the difference between the two orders may be off by as much."], "values": {"magnetic order": "antiferromagnetic", "net spin moment": 0.0, "spin moment of V": 2.04}, "volume_above_measured_percent": 0.3, "vCPU_hours": 117, "longest_run": "Our DFT code, PBE0 relaxation (16 atoms, 128 k-points, spin-polarised, 5 steps): 2.4 h on 32 vCPUs (Intel Xeon)"}, {"method": "r²SCAN0", "program": "our DFT code", "qualified_as": {"net spin moment": "in its own antiferromagnetic order"}, "notes": ["In a magnetic alloy or element, r²SCAN0 has several states of the d orbitals, and one of lower symmetry may lie below this one. In our tests in HSE06 one did in four of eight such metals, by 0.04 to 0.21 eV per atom. Opposed spins can themselves lower the symmetry and reach such a state, so the difference between the two orders may be off by as much."], "values": {"magnetic order": "antiferromagnetic", "net spin moment": 0.0, "spin moment of V": 2.14}, "volume_above_measured_percent": -0.5, "vCPU_hours": 65, "longest_run": "Our DFT code, r²SCAN0 relaxation (16 atoms, 128 k-points, spin-polarised, 6 steps): 57 min on 32 vCPUs (Intel Xeon)"}, {"method": "r²SCANh", "program": "our DFT code", "qualified_as": {"net spin moment": "in its own antiferromagnetic order"}, "notes": ["In a magnetic alloy or element, r²SCANh has several states of the d orbitals, and one of lower symmetry may lie below this one. In our tests in HSE06 one did in four of eight such metals, by 0.04 to 0.21 eV per atom. Opposed spins can themselves lower the symmetry and reach such a state, so the difference between the two orders may be off by as much."], "values": {"magnetic order": "antiferromagnetic", "net spin moment": 0.0, "spin moment of V": 1.9}, "volume_above_measured_percent": -0.7, "vCPU_hours": 34, "longest_run": "Our DFT code, r²SCANh relaxation (16 atoms, 128 k-points, spin-polarised, 5 steps): 27 min on 32 vCPUs (AMD EPYC)"}]}, "without_a_value": [{"methods": ["LAK in VASP"], "why": "It gave no result. The electrons settled in another state when the bands were calculated."}, {"methods": ["r²SCAN in VASP", "r²SCAN in ABINIT"], "why": "It gave no result. The electrons did not reach self-consistency."}, {"methods": ["PBE+U in our DFT code"], "why": "Our set-up doesn't run it: PBE+U's Hubbard U and elements' energies were fitted to oxides, and don't hold in an alloy."}, {"methods": ["SCAN in VASP"], "why": "Our set-up doesn't run it."}, {"methods": ["revTPSS in VASP"], "why": "Our set-up doesn't run it."}, {"methods": ["r²SCAN-L in VASP"], "why": "Our set-up doesn't run it."}], "notes_on_the_results": {"notes_on_several_methods": [{"methods": ["OFR2", "r²SCAN+D3", "r²SCAN+D4", "r²SCAN+rVV10", "HSE06+D3"], "note": "Its relaxed structure has space group I4/mmm."}, {"methods": ["r²SCAN", "B3LYP", "HSE06", "HSEsol", "PBE0", "r²SCAN0", "r²SCANh"], "note": "Its relaxed structure has space group I4/mmm, to within 0.1 Å."}]}}